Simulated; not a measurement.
{"formula": "Ca3TeS2", "space_group": "P-3m1", "property": "effective masses", "method": {"name": "r²SCAN+rVV10 without spin–orbit coupling or phonons, as the bare bands' conductivity masses, averaged over each edge's carriers at 300 K", "program": "The DFT code and BoltzTraP2 26.3.1", "known_error": "In our tests against HSE06 with spin–orbit coupling, r²SCAN's mean masses were 8% off for the electrons of 12 semiconductors and 13% off for the holes of nine, which were mostly too light."}, "notes": ["A carrier's mass is the harmonic mean over directions.", "The distance to the next band is the least at one k-point, among the states within 0.1 eV of the edge.", "Spin–orbit coupling on its heavy atoms can change the masses markedly.", "Spin–orbit coupling splits a degenerate valence top, and can make the holes' density-of-states mass lighter.", "The remaining notes are on the crystal's structure and ground state.", "The gap in r²SCAN+rVV10 is typically 20 to 30% too narrow, by our tests.", "With spin–orbit coupling a gap in r²SCAN+rVV10 is usually too narrow, so it needn't be nearer the real one than the gap without."], "values": {"electron_mass_mₑ": 0.41, "electron_masses_by_direction_mₑ": {"in the ab plane": 0.4, "along c": 0.43}, "electron_density_of_states_mass_mₑ": 1.0, "effective_density_of_conduction_states_at_300_K_per_cm3": 2.7e+19, "conduction_bottom_at": "M", "distance_to_the_next_conduction_band_eV": 1.56, "hole_mass_mₑ": 0.83, "hole_masses_by_direction_mₑ": {"in the ab plane": 0.6, "along c": 3.9}, "hole_density_of_states_mass_mₑ": 1.5, "effective_density_of_valence_states_at_300_K_per_cm3": 4.7e+19, "valence_top_at": "Γ", "distance_to_the_next_valence_band_eV": 0.0}, "structure": {"cell": {"a": 4.16, "c": 10.266}, "sites": [["Ca", "1a", 0, 0, 0], ["Ca", "2d", "1/3", "2/3", 0.3102], ["Te", "1b", 0, 0, 0.5], ["S", "2d", "1/3", "2/3", 0.8445]], "relaxed_in": "r²SCAN+rVV10", "starting_structure": "a calculated one from the Open Quantum Materials Database"}, "ground_state": {"method": "r²SCAN+rVV10", "program": "dft", "energy_above_hull_meV_per_atom": 46, "magnetic_order": "none"}, "notes_on_the_results": {"notes": ["Two bands meet at the valence top."]}, "run_times": {"this_property": ["r²SCAN+rVV10 single point with band energies, 2 runs (6 atoms, 72 k-points): 8 s (bands at 50 k-points) and 10 s (bands at 147 k-points) on 4 vCPUs (AMD EPYC).", "r²SCAN+rVV10 single point with band energies, 4 runs (6 atoms, 72 k-points): from 6 s (bands at 252 k-points) to 11 s (bands at 320 k-points) on 16 vCPUs (AMD EPYC), summing to 31 s.", "BoltzTraP2, band interpolation and Boltzmann transport (6 atoms, 3 bands, 604 irreducible k-points): 48 s on 4 vCPUs (AMD EPYC).", "Together these used 13 vCPU-minutes."]}}